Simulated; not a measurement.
{"material": "GaN with Gd on 33.3% of the cation sites, as a (0001) film at +1% biaxial strain", "series": ["GaN with 16 X on cation sites, in a cell of 48 formula units, as a film at +1% strain: the element X changes", "GaN with n Gd on cation sites, in a cell of 48 formula units, as a film at +1% strain: the number n changes", "GaN with 16 Gd on cation sites, in a cell of 48 formula units, as a film: the strain changes"], "method": "Plane-wave PAW DFT in our DFT code, with static nuclei, in a neutral periodic cell of 48 formula units, Ga32Gd16N48. Structures were searched with the learned potential PET-MAD, which also proposed the steps, and relaxed on r²SCAN+rVV10's forces at the k-point (¼, ¼, ¼). Values in r²SCAN, PBEsol and LDA are each relaxed again in that functional, on its own lattice, and HSE06's are single points on the r²SCAN+rVV10 structures. Energies, gaps and charges are taken on four k-points that include Γ, after a search for lower electronic states, which also tries spin in the main method, and in the others if the gap is narrow. A gap is between the last filled and the first empty level there, a defect's included. The smooth cutoff is centred at 570 eV, or 510 eV in HSE06. The film is a bulk cell with no surfaces, whose plane is held at this strain from the same composition's stress-free wurtzite phase (positive is tensile). Its height is free. The cations are in one fixed quasi-random arrangement. The 4f shell of Gd is held in the core. Coordinations are Hoppe's effective ones, with their weighted bond lengths. The layered structure is the wurtzite's own cell, relaxed with each column's mean buckling held at zero, so it needn't be a minimum. Two cells' levels are lined up by the mean electrostatic potential at their N atoms. There is no vibrational, surface or interface energy.", "known_errors": ["The checks against measurements give mean differences, for r²SCAN+rVV10 unless another method is named. Our marks were set beforehand. A value's is in brackets, and changes between compositions or stresses have to be within 50% of their size, with 80% going the right way.", "The lattice constant a, against AlScN and GaScN films: 0.8% off on 13 values (mark 1%); the changes are 31% off; 9 of 9 go the right way. This met our marks.", "The ratio c/a, against AlScN, AlBN, GaScN and ZnMgO films: 0.9% off on 20 values (mark 1.5%); the changes are 33% off; 12 of 12 go the right way. This met our marks.", "The HSE06 gap, against AlScN, AlBN, AlYN and ZnMgO films: 12% off on 13 values (mark 10%); the changes are 39% off; 7 of 8 go the right way. This missed our marks.", "The dopant's share past which rock salt is lower than wurtzite, against where it first appears in films: 33% off on 4 values (mark 25%). This missed our marks. It's 49% against 35 to 40% in AlScN, 37% against 58% in ZnMgO, and 19% against 30% in AlCrN.", "Other dopants weren't checked, nor the effects of vacancies or strain.", "VASP's r²SCAN+rVV10 differs by 1% on 7 energies (of 339 meV per formula unit on average).", "In undoped crystals, on 33 energies (of 350 meV per formula unit on average), the differences from the RPA are 3% for r²SCAN+rVV10, 5% for r²SCAN, 9% for PBEsol, 6% for LDA and 4% for HSE06.", "A doped cell's stress-free phases are searched twice, the second time harder. So a lower form may remain.", "Another quasi-random arrangement of the dopants changed 36 energies between phases by 5% on average, and 27 meV per formula unit at most."], "energy_over_the_wurtzite_phase_meV_per_formula_unit": {"layered hexagonal (held flat)": {"r²SCAN+rVV10": 317.3, "r²SCAN": 311.9, "PBEsol": 294.6, "LDA": 310.3, "HSE06": 320.2, "methods_agree_on_the_sign": "yes"}}, "lowest_of_these": {"r²SCAN+rVV10": "wurtzite", "r²SCAN": "wurtzite", "PBEsol": "wurtzite", "LDA": "wurtzite", "HSE06": "wurtzite"}, "changes": {"from": "GaN with Gd on 33.3% of the cation sites, as a (0001) film at 0% biaxial strain", "the layered hexagonal (held flat) phase's energy over the wurtzite phase's, in meV per formula unit": {"r²SCAN+rVV10": -36.8, "r²SCAN": -32.5, "PBEsol": -36.3, "LDA": -39.6, "HSE06": -32.9, "methods_agree_on_the_sign": "yes"}, "the wurtzite phase's gap, in eV": {"r²SCAN+rVV10": -0.04, "r²SCAN": -0.05, "PBEsol": -0.03, "LDA": -0.03, "HSE06": -0.06, "methods_agree_on_the_sign": "too close to tell"}, "the wurtzite phase's last filled and first empty levels, in eV": {"HSE06": [0.02, -0.04]}}, "phases": {"wurtzite": {"search": "PET-MAD relaxed 17 starts, of which 17 kept this phase, and r²SCAN+rVV10 refined 1.", "r²SCAN+rVV10": {"a_A": 3.438, "c_A": 5.299, "c_over_a": 1.541, "mean_u": 0.392, "least_and_most_buckling_of_a_column_A": [0.28, 0.73], "volume_per_cation_site_A3": 27.13, "by_element": {"Ga": {"coordination": 3.9, "bond_A": 1.982, "bader_charge_e": 1.61}, "Gd": {"coordination": 4.1, "bond_A": 2.271, "bader_charge_e": 1.88}, "N": {"coordination": 3.5, "bond_A": 2.03, "bader_charge_e": -1.7}}, "mean_stress_in_the_plane_GPa": 2.3}, "r²SCAN": {"a_A": 3.447, "c_A": 5.316}, "PBEsol": {"a_A": 3.439, "c_A": 5.29}, "LDA": {"a_A": 3.407, "c_A": 5.241}, "gap_eV": {"r²SCAN+rVV10": 2.05, "r²SCAN": 2.05, "PBEsol": 1.64, "LDA": 1.79, "HSE06": 2.84}}, "layered hexagonal (held flat)": {"r²SCAN+rVV10": {"a_A": 3.438, "c_A": 5.197, "c_over_a": 1.512, "mean_u": 0.5, "least_and_most_buckling_of_a_column_A": [0.0, 0.0], "volume_per_cation_site_A3": 26.61, "by_element": {"Ga": {"coordination": 3.3, "bond_A": 1.912, "bader_charge_e": 1.61}, "Gd": {"coordination": 4.2, "bond_A": 2.251, "bader_charge_e": 1.88}, "N": {"coordination": 2.8, "bond_A": 1.955, "bader_charge_e": -1.7}}, "mean_stress_in_the_plane_GPa": -8.6}, "r²SCAN": {"a_A": 3.447, "c_A": 5.261}, "PBEsol": {"a_A": 3.439, "c_A": 5.161}, "LDA": {"a_A": 3.407, "c_A": 5.097}, "gap_eV": {"r²SCAN+rVV10": 1.55, "r²SCAN": 1.54, "PBEsol": 1.14, "LDA": 1.28, "HSE06": 2.37}, "last_filled_and_first_empty_levels'_shifts_from_the_wurtzite_phase_eV": {"HSE06": [0.54, 0.07]}}}, "r²SCAN+rVV10_structure_of_the_wurtzite_phase": {"cell_A": [[10.315, 0.0, 0.0], [0.0, 11.91, 0.0], [0.0, 0.0, 10.599]], "fractional_positions": {"Ga": "0.9988 0.0172 0.9973; 0.1679 0.2405 0.9998; 0.9972 0.1564 0.2494; 0.9915 0.0122 0.5040; 0.1435 0.2578 0.5020; 0.9914 0.1726 0.7514; 0.1613 0.4122 0.7527; 0.9899 0.6732 0.2634; 0.1520 0.9284 0.2617; 0.9858 0.4940 0.5150; 0.9914 0.6721 0.7438; 0.1560 0.9224 0.7517; 0.3324 0.1688 0.2672; 0.5105 0.4035 0.2641; 0.5178 0.2473 0.4975; 0.3390 0.4947 0.0121; 0.5027 0.7439 0.9960; 0.5209 0.9204 0.2613; 0.5192 0.7495 0.5074; 0.5093 0.9078 0.7440; 0.8309 0.2447 0.9945; 0.6750 0.1570 0.2637; 0.6804 0.9949 0.5047; 0.8324 0.2479 0.5071; 0.6772 0.1618 0.7428; 0.8288 0.4115 0.7483; 0.6526 0.4970 0.9969; 0.8425 0.9218 0.2622; 0.6827 0.5018 0.5088; 0.8284 0.7505 0.5107; 0.6754 0.6685 0.7476; 0.8430 0.9261 0.7435", "Gd": "0.1552 0.4061 0.2309; 0.9902 0.4934 0.9708; 0.1461 0.7607 0.0096; 0.1517 0.7572 0.4904; 0.3351 0.9956 0.0109; 0.5049 0.2575 0.0116; 0.3438 0.0001 0.4787; 0.3246 0.1629 0.7311; 0.5107 0.4158 0.7363; 0.3449 0.6750 0.2371; 0.3305 0.4897 0.4818; 0.3348 0.6711 0.7544; 0.6717 0.0010 0.9958; 0.8297 0.4079 0.2505; 0.8218 0.7601 0.9868; 0.6765 0.6677 0.2507", "N": "0.9975 0.0020 0.1881; 0.1659 0.2182 0.1865; 0.9897 0.1696 0.4380; 0.1305 0.4119 0.4424; 0.0000 0.0122 0.6886; 0.1361 0.2604 0.6866; 0.9991 0.1774 0.9387; 0.1860 0.4033 0.9539; 0.9882 0.5270 0.1818; 0.1506 0.7639 0.2324; 0.9702 0.6514 0.4497; 0.1421 0.9402 0.4406; 0.9960 0.4993 0.7089; 0.1467 0.7613 0.7095; 0.9889 0.6697 0.9227; 0.1480 0.9377 0.9351; 0.3416 0.0007 0.2354; 0.5057 0.2388 0.2266; 0.3276 0.1963 0.4554; 0.5321 0.4084 0.4525; 0.3341 0.9734 0.6976; 0.5217 0.2330 0.6812; 0.3263 0.1708 0.9428; 0.4917 0.4323 0.9443; 0.3516 0.4809 0.2118; 0.5170 0.7772 0.1765; 0.3536 0.6799 0.4574; 0.5360 0.9037 0.4429; 0.3123 0.4899 0.6930; 0.5260 0.7521 0.6886; 0.3342 0.6593 0.9821; 0.5035 0.8930 0.9250; 0.6777 0.0011 0.2119; 0.8342 0.2255 0.1818; 0.6765 0.1595 0.4484; 0.8318 0.4101 0.4643; 0.6742 0.9982 0.6929; 0.8327 0.2492 0.6915; 0.6787 0.1739 0.9249; 0.8003 0.4021 0.9364; 0.6480 0.4867 0.1817; 0.8529 0.7691 0.1990; 0.6742 0.6631 0.4605; 0.8409 0.9163 0.4504; 0.6935 0.5135 0.6901; 0.8338 0.7588 0.6983; 0.6473 0.6520 0.9347; 0.8561 0.9369 0.9245"}}, "run_times": ["one phase's search with PET-MAD, and its r²SCAN+rVV10 relaxations in our DFT code, 2 runs (96 atoms): 214 to 396 s each on 4 vCPUs (AMD EPYC).", "one phase's r²SCAN+rVV10 relaxations in our DFT code as a clamped film, with starts and steps from PET-MAD (96 atoms): 126 s on 8 vCPUs (Intel Xeon).", "one route's r²SCAN+rVV10 relaxations and elastic bands in our DFT code, with starts and steps from PET-MAD (96 atoms): 1,309 s on 8 vCPUs (Intel Xeon 6975P-C).", "r²SCAN+rVV10 single points in our DFT code, with a search for lower electronic states and Bader charges (96 atoms): 777 s on 8 vCPUs (AMD EPYC 9755).", "the phases, bands and saddle relaxed again in r²SCAN, in our DFT code, with steps from PET-MAD (96 atoms): 915 s on 8 vCPUs (AMD EPYC 9755).", "r²SCAN single points in our DFT code, with a search for lower electronic states (96 atoms): 407 s on 8 vCPUs (AMD EPYC 9755).", "the phases, bands and saddle relaxed again in PBEsol, in our DFT code, with steps from PET-MAD (96 atoms): 715 s on 8 vCPUs (AMD EPYC 9755).", "PBEsol single points in our DFT code, with a search for lower electronic states (96 atoms): 268 s on 8 vCPUs (AMD EPYC 9755).", "the phases, bands and saddle relaxed again in LDA, in our DFT code, with steps from PET-MAD (96 atoms): 527 s on 8 vCPUs (AMD EPYC 9755).", "LDA single points in our DFT code, with a search for lower electronic states (96 atoms): 245 s on 8 vCPUs (AMD EPYC 9755).", "HSE06 single points in our DFT code, with a search for lower electronic states (96 atoms): 36 s on one H100."]}